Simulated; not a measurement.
{"formula": "CeMgS3", "space_group": "P2_1/m", "property": "Bader charges", "method": {"name": "r²SCAN, with Bader's analysis of the density", "program": "our DFT code", "known_error": "In our tests on over 100 crystals, our DFT code's and VASP's mean charges of an element differed by 0.01 e in the median, and by about 0.3 e at most, in perchlorates, where our DFT code's match a calculation with all the electrons."}, "notes": ["Sites are numbered by element in the order of the structure's list, and are given only where an element's atoms differ by 0.05 e or more.", "A Bader charge is not an oxidation state: in a salt it's usually smaller, and in an alloy it also counts how the atoms share the space.", "Our own script averages the atoms' charges, and gives any maximum of the density on a bond between two like atoms of a non-metal or metalloid to those atoms.", "The remaining notes are on the crystal's structure and ground state.", "r²SCAN leaves the 4f electron of trivalent Ce at the Fermi level, which can make an insulator a metal. A partly filled 4f shell has several states in r²SCAN, and a calculation can end in one that is up to 0.1 eV per atom above the lowest."], "caution": "The crystal's structure or ground state is in some doubt; see the notes after the results.", "structure": {"cell": {"a": 7.324, "b": 3.841, "c": 7.621, "beta": 96.2}, "sites": [["Ce", "2e", 0.1283, 0.25, 0.2709], ["Mg", "2e", 0.6376, 0.25, 0.1618], ["S", "2e", 0.1172, 0.25, 0.8801], ["S", "2e", 0.5975, 0.25, 0.8255], ["S", "2e", 0.8077, 0.25, 0.4698]], "relaxed_in": "r²SCAN", "starting_structure": "a calculated one from the Alexandria database"}, "values": {"mean_charges_e": {"Ce": 1.97, "Mg": 1.7, "S": -1.22}, "charges_of_unlike_sites_e": {"S1": -1.17, "S2": -1.41, "S3": -1.09}, "mean_basin_volumes_Å3": {"Ce": 18.1, "Mg": 5.7, "S": 27.6}}, "ground_state": {"method": "r²SCAN", "program": "our DFT code", "energy_above_hull_meV_per_atom": 74, "magnetic_order": "none"}, "notes_on_the_results": {"notes": ["The remaining notes are on the crystal's structure and ground state.", "In r²SCAN, a gap as narrow as this crystal's is often half the real one, or less.", "Its Ce comes out tetravalent, with no moment, which is doubtful in a compound without N, O, F or Cl: in our tests Ce was trivalent in all 30 such compounds that had a gap and a measured structure, though most of their formulas ask for that. So the real crystal, if it exists, may have moments on Ce, and then a narrower gap or none, whatever the method's usual error."]}, "run_times": {"this_property": ["Our DFT code, r²SCAN single point with Bader charges (10 atoms, 180 k-points): 47 s on 4 vCPUs (Intel Xeon)."]}}